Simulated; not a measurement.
{"formula": "Sr4Zr3TiO12", "space_group": "P-1", "property": "band gap under pressure", "method": {"name": "r²SCAN, from cells of slightly less and more volume with the shape and atoms relaxed, at 0 K", "program": "dft", "known_error": "In our tests of r²SCAN on nine mostly stiff crystals without moments, the gap's dE/d ln V was on average 1.0 eV from the measured one and its dE/dP 7 meV per GPa, though a soft crystal's error per GPa can be many times that."}, "notes": ["The remaining notes are on the crystal's structure and ground state.", "In a wide-gap oxide of Ti, V, Nb, Ta, Mo or W, the gap in r²SCAN is typically 0 to 15% below the measured edge of absorption, by our tests."], "values": {"gap_slope_with_pressure_meV_per_GPa": 22.0, "gap_slope_with_log_volume_eV": -3.62, "least_direct_gap_slope_with_log_volume_eV": null, "hydrostatic_bulk_modulus_GPa": 165}, "structure": {"cell": {"a": 5.736, "b": 5.742, "c": 8.138, "alpha": 89.94, "beta": 89.97, "gamma": 89.94}, "sites": [["Sr", "2i", 0.0022, 0.4805, 0.7416], ["Sr", "2i", 0.4975, 0.9778, 0.7421], ["Zr", "1a", 0, 0, 0], ["Zr", "1b", 0, 0, 0.5], ["Zr", "1e", 0.5, 0.5, 0], ["Ti", "1h", 0.5, 0.5, 0.5], ["O", "2i", 0.0636, 0.9849, 0.2511], ["O", "2i", 0.2023, 0.7017, 0.9663], ["O", "2i", 0.2417, 0.7264, 0.5309], ["O", "2i", 0.2735, 0.241, 0.5287], ["O", "2i", 0.2985, 0.2022, 0.9694], ["O", "2i", 0.4424, 0.4916, 0.2592]], "relaxed_in": "r²SCAN", "starting_structure": "a calculated one from the Materials Project"}, "ground_state": {"method": "r²SCAN", "program": "dft", "energy_above_hull_meV_per_atom": 14, "band_gap_eV": 3.12, "magnetic_order": "none"}, "notes_on_the_results": {"notes": ["With 2% less and more volume (steps of 0.02 in ln V), and the shape and atoms relaxed, the pressure changes by +3.43 and −3.15 GPa, which is a bulk modulus of 165 GPa. Each 1% of volume changes a by 0.31%, b by 0.36% and c by 0.33%, and the angles too.", "The r²SCAN gap changes by +72 meV when squeezed and by −73 meV when stretched, so dE/d ln V is −3.62 eV and dE/dP is 22.0 meV per GPa.", "The least direct gap is given no slope, since the cell folds the bands of a smaller one."]}, "run_times": {"this_property": ["r²SCAN relaxation in a fixed cell, 9 runs (20 atoms, 150 k-points): from 18 s (1 step) to 42 s (5 steps) on 16 vCPUs (AMD EPYC), summing to 4.5 min.", "r²SCAN single point with band energies, 3 runs (20 atoms, 36 k-points): from 8 s (bands at 36 k-points) to 14 s (bands at 82 k-points) on 16 vCPUs (AMD EPYC), summing to 33 s.", "Together these used 80 vCPU-minutes."]}}